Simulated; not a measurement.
{"formula": "Co2PdPt9", "space_group": "P4/mmm", "property": "magnetocrystalline anisotropy and orbital moments", "method": {"name": "r²SCAN with spin–orbit coupling, in the projected form, by second variation, summed by tetrahedra", "program": "dft", "known_error": "On 20 ferromagnetic metals in our tests, given their measured structures and orders, it had the measured easy direction for 16 and the anisotropy constant within a factor of two for 10, but another order can reverse its sign. r²SCAN has no unique form for spins that can tilt. On 60 random magnets with small cells, in the DFT code but with smearing, older PAW data and coarser k-meshes, the spin–orbit part in its multicollinear form, which we trust less, differed from the projected form's by a median of 21%, and had the other sign for 6. In the projected form, second variation came within 10% of self-consistent runs for 56 of the 58 of those that had both."}, "notes": ["The anisotropy field is 2K/M, the magnetic hardness is √(K/μ₀M²), and the bound on the energy product is for a coercivity as large as that field.", "With so heavy an element, second variation can be a third off a self-consistent result.", "The anisotropy is for 0 K, and includes the dipolar energy. We haven't tested the orbital moments against measurements.", "An element's sites are numbered as they come in the structure.", "The remaining notes are on the crystal's structure and ground state.", "r²SCAN can give a metal moments that are too large, or that the real one lacks, and can choose the wrong order."], "structure": {"cell": {"a": 3.888, "c": 11.68}, "sites": [["Co", "2g", 0, 0, 0.3334], ["Pd", "1a", 0, 0, 0], ["Pt", "1c", 0.5, 0.5, 0], ["Pt", "2e", 0, 0.5, 0.5], ["Pt", "2h", 0.5, 0.5, 0.3364], ["Pt", "4i", 0, 0.5, 0.1728]], "relaxed_in": "r²SCAN", "starting_structure": "a calculated one from the Alexandria database"}, "values": {"anisotropy_constant_MJ_per_m3": 0.75, "anisotropy_energy_meV_per_magnetic_atom": 0.41, "easy_axis": "c", "direction_is_clear_of_the_k_point_error": true, "anisotropy_field_T": 4.2, "magnetic_hardness_parameter": 2.15, "bound_on_the_energy_product_kJ_per_m3": 41, "spin_magnetisation_T": 0.45, "orbital_moments_μB": {"spins along c": {"Co": 0.054, "Pd": -0.008, "Pt1": 0.06, "Pt2": 0.07, "Pt3": 0.047, "Pt4": 0.052}, "spins along a": {"Co": 0.057, "Pd": -0.025, "Pt1": 0.067, "Pt2": 0.059, "Pt3": 0.057, "Pt4": 0.056}}}, "ground_state": {"method": "r²SCAN", "program": "dft", "energy_above_hull_meV_per_atom": 0, "magnetic_order": "ferromagnetic"}, "notes_on_the_results": {"notes": ["Spin–orbit coupling is added to the collinear state by second variation. In r²SCAN the spin moments within atomic spheres are Co 2.32, Pd 0.11, Pt1 0.25, Pt2 0.29, Pt3 0.28, Pt4 0.24 μB.", "The easy axis is c. Spins at right angles to it, along a, cost 0.41 meV per magnetic atom more, so K = 0.75 MJ/m³, to within about 0.23 from the k-points and how they are summed.", "In meV per magnetic atom, the energy along a less that along c is made of +0.226 from spin–orbit coupling in second variation with smearing, +0.200 from removing the smearing and −0.011 from the dipolar fields between the atoms (without a sample's shape). Half the change in each element's spin–orbit energy is Co −0.126, Pd +0.102, Pt +0.033. That splits what two elements cause together equally between them, and would add up to the first part if second order were exact. Here the shares add up to +0.010, which is far from it, so they are at best a rough guide to which element causes the anisotropy.", "Orbital moments are means over a site's atoms, projected on orthogonalised (Löwdin) atomic orbitals, in second variation, and positive where parallel to the atom's spin.", "The dipolar part is summed over the spin density of the run without spin–orbit coupling. It leaves out each atom's field on itself, taking an atom to be all the points that lie nearest to it.", "In its projected form, r²SCAN sees the spin density only along the direction that is being tested, so a tilt of the spins away from that direction has no exchange field.", "By the DFT code's own check, second variation's spin–orbit part may be off even in sign, through terms of higher order in the coupling or too coarse a k-mesh.", "The finest k-mesh has 5,400 points. The directions' energies are summed on it by tetrahedra, which have no smearing but converge more slowly with the k-mesh. The density, the spin and orbital moments and the elements' shares have a Gaussian smearing of 0.1 eV. The PAW data and the cutoff, of 627 eV, are the defaults of the DFT code."]}, "run_times": {"this_property": ["r²SCAN single point (12 atoms, 200 k-points, spin-polarised): 77 s on 4 vCPUs (Intel Xeon).", "NumPy and SciPy, dipolar sum over the spin density: 12 s on 4 vCPUs (Intel Xeon).", "r²SCAN single point with force-theorem magnetic anisotropy, continued from the converged state, 2 runs (12 atoms, 200 k-points, spin-polarised): 9.7 min (1,600-point k-mesh for the non-self-consistent bands) and 21 min (5,400-point k-mesh for the non-self-consistent bands) on 4 vCPUs (Intel Xeon).", "Together these used 2.1 vCPU-hours."]}}